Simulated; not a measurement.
{"material": "V₃Rh on GaN(000-1)", "family": "contacts to nitride semiconductors", "design": {"semiconductor": "GaN", "face": "(000-1)", "contact": "V3Rh"}, "name": "V₃Rh on GaN(000-1)", "semiconductor": "GaN", "semiconductor_face": "(000-1)", "contact": "V3Rh", "contact_structure": "relaxed from COD 1538188", "contact_space_group": "Pm-3n", "spin": "none, so any magnetic order is left out", "terminating_element": null, "segregated_element": null, "method": "Periodic cells of alternating semiconductor and contact, each with two interfaces and its own orientation of the contact, which takes the strain. The learned potential PET-MAD chose each cell's endings and arrangement. Our DFT code then relaxed all but the semiconductor's middle in r²SCAN (PAW, 480 eV). A barrier joins r²SCAN's Fermi level to the bulk's HSE06 band edges through the electrostatic potential in that middle, with spin–orbit coupling in the valence edge. It is the named face's, and the interface energy is the mean of that face's and the opposite one's. The interface energy is against the bulk semiconductor and the strained contact, whose strain energy is the learned potential's, at the chemical potentials given, which are in the middle of any range that is left free, and against the pure element for any added atoms. That with no reservoir has each cell at the potentials that favour it least, of those that the two crystals allow. A relaxation has settled once its forces are under 0.12 eV/Å and the next step promises under 0.03 eV, or once they are under 0.35 eV/Å and two steps have gained under 0.03 eV.", "check_against_measurements": {"summary": "This method failed its comparison with measurements on such contacts. Against published electron barriers of 13 contacts on GaN and AlN, it was 1.16 eV off (root mean square), though studies of n-type and p-type layers differ by more than that among themselves. Within one study, the difference between two contacts was 1.00 eV off, which is worse than the 0.42 eV of predicting none. AlGaN₂, BN, most compounds and interface energies are unchecked. That comparison came before the search was made to favour stoichiometric faces, and a rerun of most of its cases was still worse than predicting none. The calculated gaps of GaN and AlN are 3.15 and 5.61 eV, against a measured 3.43 (Liu et al., MRS Proceedings) and 6.02 (Physical Review B 82, 075208, 2010). So these values are this method's, and aren't known to be a real contact's.", "properties": {}}, "notes": ["with one cell, the barrier is that of the arrangement found, and another search could give a different one", "on this polar face the barrier is rough, as the potential's slope in the semiconductor's middle is followed in a straight line to the face", "every interface is clean and at 0 K; the search lets the outer 3 to 4 Å of each crystal mix, which for a reactive metal can take up most or all of the contact, as that may be only 11 Å thick", "the search is short and can miss the lowest arrangement, and the barriers have no image lowering or band bending", "the k-mesh is shifted to leave out the zone's centre, so states at a band's very edge aren't sampled; a negative barrier means that the Fermi level lies in the band, and its size is rough", "VASP supplied the band edges' small steps from the k-mesh to the true extrema, and the spin–orbit shift", "in choosing the cells, any more or less N than a stoichiometric face has was priced at whichever end of the semiconductor's range of chemical potentials favours it least", "the search could add or remove outer atoms, so the element that meets the contact needn't be the one that usually ends this face"], "caution": "Some of these results are doubtful; see the notes after them.", "electron_barrier_eV": 1.06, "hole_barrier_eV": 2.09, "hse06_band_gap_eV": 3.15, "interface_energy_J_per_m2": 1.19, "interface_energy_with_no_reservoir_J_per_m2": 1.84, "values_are": "means over the cells", "cells_without_a_result": 0, "barrier_standard_error_eV": 0.27, "barrier_standard_error_is": "from the 0.27 eV by which such a contact's cells usually scatter", "chemical_potentials_against_the_elements_eV": {"Ga": -0.65, "N": -0.65, "V": -0.24, "Rh": -0.73}, "cells": [{"contact_face": "(111)", "contact_strains_percent": [-5.0, -5.0], "area_angstrom2": 35.2, "formula": "Ga32N36Rh10V31", "electron_barrier_eV": 1.06, "hole_barrier_eV": 2.09, "interface_energy_J_per_m2": 1.19, "rough_electron_barrier_at_the_opposite_face_eV": -0.12, "k_mesh": [6, 6, 1], "largest_force_eV_per_angstrom": 0.191, "relaxation_settled": true, "thickest_mixed_layer_angstrom": 0.0, "contact_atoms": 41, "contact_atoms_over_3.6_angstrom_from_the_semiconductors": 27, "structure_from_the_learned_potential": {"lattice_angstrom": [[6.377, 0.0, 0.0], [3.188, 5.523, 0.0], [3.334, 1.874, 37.324]], "species": ["V", "V", "V", "Rh", "V", "V", "V", "Rh", "V", "V", "V", "N", "N", "N", "V", "N", "N", "Ga", "Ga", "Ga", "Ga", "N", "N", "N", "Ga", "Ga", "Ga", "Ga", "N", "N", "N", "N", "Ga", "Ga", "Ga", "Ga", "N", "N", "N", "N", "Ga", "Ga", "Ga", "Ga", "N", "N", "N", "N", "Ga", "Ga", "Ga", "Ga", "N", "N", "N", "N", "Ga", "Ga", "Ga", "Ga", "N", "N", "N", "N", "Ga", "Ga", "Ga", "Ga", "N", "N", "N", "N", "Ga", "Ga", "Ga", "Ga", "N", "N", "N", "N", "Rh", "V", "V", "V", "Rh", "V", "V", "V", "Rh", "V", "V", "V", "Rh", "V", "V", "V", "Rh", "V", "V", "V", "Rh", "V", "V", "V", "Rh", "V", "V", "V", "Rh"], "cartesian_positions_angstrom": [[2.258, 0.406, -14.383], [2.213, 3.191, -14.38], [4.646, 1.836, -14.383], [6.227, 3.655, -13.536], [6.974, 1.292, -12.988], [3.807, 4.184, -12.973], [7.9, 5.48, -12.967], [3.04, 1.807, -12.378], [5.333, 2.374, -11.334], [7.798, 3.516, -11.337], [5.566, 5.075, -11.322], [1.034, 1.425, -11.106], [3.738, 3.739, -11.076], [4.355, 0.314, -11.081], [3.04, 5.498, -10.724], [6.256, 3.653, -10.181], [6.114, -0.157, -8.791], [6.252, 3.607, -8.271], [4.584, 0.808, -8.138], [3.014, 3.559, -8.138], [1.183, 0.685, -7.64], [6.216, 5.435, -7.542], [4.644, 2.672, -7.622], [7.821, 2.665, -7.549], [0.049, 0.028, -5.559], [1.574, 2.772, -5.501], [3.186, -0.023, -5.498], [4.742, 2.735, -5.529], [4.784, 0.903, -4.906], [6.339, 3.659, -4.915], [1.648, 0.952, -4.833], [3.176, 3.69, -4.908], [4.783, 0.92, -2.917], [6.377, 3.682, -2.917], [1.594, 0.92, -2.917], [3.188, 3.682, -2.917], [0.0, 0.0, -2.277], [1.594, 2.761, -2.277], [3.188, 0.0, -2.277], [4.783, 2.761, -2.277], [0.0, 0.0, -0.32], [1.594, 2.761, -0.32], [3.188, 0.0, -0.32], [4.783, 2.761, -0.32], [4.783, 0.92, 0.32], [6.377, 3.682, 0.32], [1.594, 0.92, 0.32], [3.188, 3.682, 0.32], [4.783, 0.92, 2.277], [6.377, 3.682, 2.277], [1.594, 0.92, 2.277], [3.188, 3.682, 2.277], [0.0, 0.0, 2.917], [1.594, 2.761, 2.917], [3.188, 0.0, 2.917], [4.783, 2.761, 2.917], [0.001, 0.003, 4.86], [1.592, 2.769, 4.866], [3.187, -0.001, 4.866], [4.789, 2.764, 4.866], [4.782, 0.919, 5.505], [6.377, 3.684, 5.529], [1.591, 0.926, 5.505], [3.192, 3.685, 5.505], [1.594, 0.938, 7.443], [3.2, 3.679, 7.443], [4.772, 0.918, 7.443], [6.377, 3.686, 7.486], [-0.0, 0.004, 8.097], [4.774, 2.743, 8.107], [3.173, 0.023, 8.105], [1.618, 2.769, 8.105], [0.002, 0.004, 10.02], [1.638, 2.802, 10.052], [4.793, 2.711, 10.054], [3.136, 0.026, 10.052], [6.378, 3.688, 10.479], [1.552, 0.968, 10.727], [4.768, 0.866, 10.727], [3.248, 3.702, 10.728], [6.379, 3.685, 12.52], [4.856, 0.352, 12.605], [1.061, 1.144, 12.607], [3.633, 4.028, 12.612], [3.186, 1.838, 13.673], [5.541, 5.04, 14.322], [7.966, 3.724, 14.324], [5.615, 2.281, 14.322], [3.186, 5.523, 14.93], [1.585, 1.844, 15.766], [3.99, 3.226, 15.762], [3.985, 0.453, 15.767], [6.373, 3.68, 16.475], [2.411, 4.162, 17.161], [4.75, 5.534, 17.162], [5.582, 1.35, 17.165], [3.186, 1.842, 17.906], [4.792, 3.678, 18.63], [7.16, 5.055, 18.632], [7.171, 2.317, 18.634], [3.185, 5.524, 19.341], [2.392, 0.46, 20.049], [4.777, 1.847, 20.054], [2.386, 3.219, 20.053], [6.373, 3.684, 20.796], [7.999, 5.525, 21.525], [0.778, 1.358, 21.528], [3.968, 4.173, 21.527], [3.184, 1.842, 22.174]]}, "structure_relaxed_in_r2scan": {"lattice_angstrom": [[6.377, 0.0, 0.0], [3.188, 5.523, 0.0], [3.246, 1.799, 36.808]], "species": ["V", "V", "V", "Rh", "V", "V", "V", "Rh", "V", "V", "V", "N", "N", "N", "V", "N", "N", "Ga", "Ga", "Ga", "Ga", "N", "N", "N", "Ga", "Ga", "Ga", "Ga", "N", "N", "N", "N", "Ga", "Ga", "Ga", "Ga", "N", "N", "N", "N", "Ga", "Ga", "Ga", "Ga", "N", "N", "N", "N", "Ga", "Ga", "Ga", "Ga", "N", "N", "N", "N", "Ga", "Ga", "Ga", "Ga", "N", "N", "N", "N", "Ga", "Ga", "Ga", "Ga", "N", "N", "N", "N", "Ga", "Ga", "Ga", "Ga", "N", "N", "N", "N", "Rh", "V", "V", "V", "Rh", "V", "V", "V", "Rh", "V", "V", "V", "Rh", "V", "V", "V", "Rh", "V", "V", "V", "Rh", "V", "V", "V", "Rh", "V", "V", "V", "Rh"], "cartesian_positions_angstrom": [[2.362, 0.452, -13.87], [2.347, 3.293, -13.865], [4.8, 1.906, -13.87], [6.356, 3.719, -13.128], [7.104, 1.384, -12.317], [3.981, 4.24, -12.272], [8.002, 5.542, -12.303], [3.147, 1.889, -12.019], [5.329, 2.457, -10.902], [7.979, 3.458, -10.921], [5.86, 5.231, -10.894], [1.584, 1.056, -10.036], [3.346, 3.67, -10.1], [4.662, 0.807, -10.094], [3.221, 5.569, -10.266], [6.382, 3.685, -9.915], [6.376, 0.006, -7.548], [6.381, 3.679, -8.017], [4.717, 0.907, -8.119], [3.236, 3.636, -8.145], [1.63, 0.986, -8.091], [6.354, 5.521, -7.413], [4.79, 2.731, -7.442], [8.004, 2.796, -7.434], [0.008, 0.002, -5.538], [1.614, 2.773, -5.486], [3.189, 0.008, -5.476], [4.788, 2.753, -5.491], [4.797, 0.914, -4.875], [6.383, 3.682, -4.871], [1.59, 0.928, -4.878], [3.204, 3.695, -4.874], [4.783, 0.92, -2.917], [6.377, 3.682, -2.917], [1.594, 0.92, -2.917], [3.188, 3.682, -2.917], [0.0, 0.0, -2.277], [1.594, 2.761, -2.277], [3.188, 0.0, -2.277], [4.783, 2.761, -2.277], [0.0, 0.0, -0.32], [1.594, 2.761, -0.32], [3.188, 0.0, -0.32], [4.783, 2.761, -0.32], [4.783, 0.92, 0.32], [6.377, 3.682, 0.32], [1.594, 0.92, 0.32], [3.188, 3.682, 0.32], [4.783, 0.92, 2.277], [6.377, 3.682, 2.277], [1.594, 0.92, 2.277], [3.188, 3.682, 2.277], [0.0, 0.0, 2.917], [1.594, 2.761, 2.917], [3.188, 0.0, 2.917], [4.783, 2.761, 2.917], [0.002, 0.001, 4.871], [1.594, 2.767, 4.878], [3.188, -0.003, 4.878], [4.79, 2.762, 4.878], [4.784, 0.917, 5.498], [6.379, 3.683, 5.524], [1.594, 0.925, 5.497], [3.195, 3.684, 5.497], [1.592, 0.933, 7.452], [3.201, 3.678, 7.452], [4.774, 0.911, 7.454], [6.376, 3.681, 7.501], [0.001, -0.0, 8.088], [4.773, 2.737, 8.091], [3.172, 0.018, 8.092], [1.619, 2.766, 8.091], [0.006, -0.002, 10.044], [1.648, 2.817, 10.061], [4.792, 2.7, 10.065], [3.127, 0.02, 10.061], [6.374, 3.682, 10.472], [1.549, 0.981, 10.727], [4.764, 0.85, 10.721], [3.262, 3.699, 10.73], [6.376, 3.671, 12.52], [4.836, 0.305, 12.604], [1.062, 1.186, 12.612], [3.65, 4.052, 12.648], [3.219, 1.81, 13.675], [5.542, 5.008, 14.342], [7.98, 3.712, 14.355], [5.648, 2.268, 14.358], [3.205, 5.515, 14.939], [1.598, 1.824, 15.758], [4.007, 3.211, 15.76], [4.012, 0.442, 15.74], [6.399, 3.683, 16.508], [2.412, 4.158, 17.182], [4.78, 5.52, 17.172], [5.615, 1.355, 17.173], [3.21, 1.835, 17.897], [4.808, 3.677, 18.64], [7.188, 5.054, 18.632], [7.196, 2.302, 18.634], [3.21, 5.512, 19.36], [2.417, 0.466, 20.075], [4.809, 1.851, 20.06], [2.429, 3.195, 20.077], [6.404, 3.677, 20.801], [7.995, 5.513, 21.523], [0.823, 1.377, 21.515], [4.005, 4.149, 21.525], [3.214, 1.834, 22.268]]}}], "notes_on_the_results": {"notes": ["in cell 1 the two interfaces together hold much more N than the semiconductor's formula gives, as the search could add and remove atoms; a real contact with less N to draw on could have another barrier", "the search could add or remove atoms at the chemical potentials given, as if from a reservoir, and the interface energy includes what that gained; had the two crystals been their only source, with pure elements left over, the same cells would give 1.84 J/m², or less if those elements reacted in turn"]}, "run_times": ["structure search with the learned potential PET-MAD (109 atoms): 674 s on 16 vCPUs (AMD EPYC).", "r²SCAN relaxation in our DFT code (109 atoms): 356 s on 16 vCPUs (AMD EPYC).", "r²SCAN single point in our DFT code (109 atoms): 2,991 s on 16 vCPUs (Intel Xeon)."]}